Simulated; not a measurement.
{"formula": "PbBAsO5", "space_group": "P3_1", "property": "Raman spectrum", "method": {"name": "harmonic modes at Γ, from force constants, Born charges and Raman tensors by perturbation theory in r²SCAN, with Placzek's formula for a powder's areas at 532 nm and 300 K, off resonance", "program": "The DFT code, with our own scripts for the modes, their symmetries and their areas", "known_error": "In our tests on 40 insulators, half of 110 measured Raman lines were met within 1.4%, and nine in ten within 7%; the line of largest area was the one that is measured strongest in 8 of 10 crystals (whose spectra we took from memory), and no efficiency was set against a measured one."}, "notes": ["Strongest means of largest area. Widths aren't calculated, and a narrow line may stand taller.", "Only a few kinds of bond are examined in naming a mode's motion, so it may also stretch others.", "Polar modes are given at their transverse frequencies, with only the Raman area that is scattered within about 15 cm⁻¹ of those. Their longitudinal and oblique waves scatter at other frequencies, and are left out of the lines, the total and the shares.", "The vibrations are calculated without spin–orbit coupling, which can shift them with such heavy atoms.", "Stability away from Γ wasn't calculated.", "The remaining notes are on the crystal's structure and ground state.", "The gap in r²SCAN is typically 20 to 30% too narrow, by our tests.", "With spin–orbit coupling a gap in r²SCAN is usually too narrow, so it needn't be nearer the real one than the gap without."], "structure": {"cell": {"a": 7.157, "c": 6.932}, "sites": [["Pb", "3a", 0.0029, 0.3994, 0], ["B", "3a", 0.1064, 0.0932, 0.3545], ["As", "3a", 0.0042, 0.4066, 0.4994], ["O", "3a", 0.0533, 0.0079, 0.548], ["O", "3a", 0.1321, 0.3174, 0.3435], ["O", "3a", 0.1634, 0.5879, 0.6609], ["O", "3a", 0.337, 0.1538, 0.3082], ["O", "3a", 0.5326, 0.3954, 0.6831]], "relaxed_in": "r²SCAN", "starting_structure": "a calculated one from the Materials Project"}, "values": {"lines_allowed_by_symmetry": 46, "strongest_line_cm-1": 849, "strongest_line_percent_of_area": 29, "strongest_line_efficiency_1e-9_per_cm_per_sr": 220, "total_efficiency_1e-9_per_cm_per_sr": 750, "lines": [{"frequency_cm-1": 53, "symmetry": "A", "area_percent_of_strongest": 7, "kinetic_energy_and_motion": "Pb 96%"}, {"frequency_cm-1": 55, "symmetry": "E", "area_percent_of_strongest": 2, "kinetic_energy_and_motion": "Pb 93%"}, {"frequency_cm-1": 62, "symmetry": "E", "area_percent_of_strongest": 13, "kinetic_energy_and_motion": "Pb 84%"}, {"frequency_cm-1": 64, "symmetry": "A", "area_percent_of_strongest": "<1", "kinetic_energy_and_motion": "Pb 71%, As 20%"}, {"frequency_cm-1": 71, "symmetry": "A", "area_percent_of_strongest": 5, "kinetic_energy_and_motion": "O 52%, As 27%, Pb 20%"}, {"frequency_cm-1": 72, "symmetry": "E", "area_percent_of_strongest": 18, "kinetic_energy_and_motion": "O 57%, Pb 26%"}, {"frequency_cm-1": 89, "symmetry": "E", "area_percent_of_strongest": 4, "kinetic_energy_and_motion": "O 45%, Pb 36%, As 19%"}, {"frequency_cm-1": 96, "symmetry": "A", "area_percent_of_strongest": 1, "kinetic_energy_and_motion": "Pb 42%, O 37%, As 16%"}, {"frequency_cm-1": 106, "symmetry": "A", "area_percent_of_strongest": 2, "kinetic_energy_and_motion": "O 89%"}, {"frequency_cm-1": 126, "symmetry": "A", "area_percent_of_strongest": 2, "kinetic_energy_and_motion": "O 71%"}, {"frequency_cm-1": 131, "symmetry": "E", "area_percent_of_strongest": "<1", "kinetic_energy_and_motion": "O 78%, As 18%"}, {"frequency_cm-1": 169, "symmetry": "E", "area_percent_of_strongest": 1, "kinetic_energy_and_motion": "O 70%, As 26%"}, {"frequency_cm-1": 197, "symmetry": "A", "area_percent_of_strongest": 3, "kinetic_energy_and_motion": "O 85%"}, {"frequency_cm-1": 198, "symmetry": "E", "area_percent_of_strongest": 10, "kinetic_energy_and_motion": "O 55%, As 43%"}, {"frequency_cm-1": 234, "symmetry": "A", "area_percent_of_strongest": 14, "kinetic_energy_and_motion": "O 72%, As 27%"}, {"frequency_cm-1": 239, "symmetry": "E", "area_percent_of_strongest": 9, "kinetic_energy_and_motion": "O 78%, As 17%"}, {"frequency_cm-1": 283, "symmetry": "A", "area_percent_of_strongest": "<1", "kinetic_energy_and_motion": "O 86%"}, {"frequency_cm-1": 292, "symmetry": "A", "area_percent_of_strongest": 5, "kinetic_energy_and_motion": "O 82%"}, {"frequency_cm-1": 295, "symmetry": "E", "area_percent_of_strongest": 4, "kinetic_energy_and_motion": "O 81%, As 17%"}, {"frequency_cm-1": 311, "symmetry": "A", "area_percent_of_strongest": 5, "kinetic_energy_and_motion": "O 70%, As 27%"}, {"frequency_cm-1": 315, "symmetry": "E", "area_percent_of_strongest": 5, "kinetic_energy_and_motion": "O 74%, As 22%"}, {"frequency_cm-1": 346, "symmetry": "A", "area_percent_of_strongest": 3, "kinetic_energy_and_motion": "O 66%, As 31%"}, {"frequency_cm-1": 354, "symmetry": "E", "area_percent_of_strongest": 4, "kinetic_energy_and_motion": "O 81%, As 16%"}, {"frequency_cm-1": 368, "symmetry": "A", "area_percent_of_strongest": 13, "kinetic_energy_and_motion": "O 88%"}, {"frequency_cm-1": 387, "symmetry": "E", "area_percent_of_strongest": 12, "kinetic_energy_and_motion": "O 83%"}, {"frequency_cm-1": 416, "symmetry": "E", "area_percent_of_strongest": 2, "kinetic_energy_and_motion": "O 84%"}, {"frequency_cm-1": 483, "symmetry": "E", "area_percent_of_strongest": "<1", "kinetic_energy_and_motion": "O 87%"}, {"frequency_cm-1": 500, "symmetry": "A", "area_percent_of_strongest": 1, "kinetic_energy_and_motion": "O 86%"}, {"frequency_cm-1": 549, "symmetry": "A", "area_percent_of_strongest": "<1", "kinetic_energy_and_motion": "O 66%, B 29%"}, {"frequency_cm-1": 611, "symmetry": "E", "area_percent_of_strongest": 1, "kinetic_energy_and_motion": "O 90%"}, {"frequency_cm-1": 636, "symmetry": "A", "area_percent_of_strongest": 7, "kinetic_energy_and_motion": "O 96%"}, {"frequency_cm-1": 700, "symmetry": "E", "area_percent_of_strongest": "<1", "kinetic_energy_and_motion": "O 59%, B 37%"}, {"frequency_cm-1": 730, "symmetry": "A", "area_percent_of_strongest": "<1", "kinetic_energy_and_motion": "O 85%"}, {"frequency_cm-1": 746, "symmetry": "E", "area_percent_of_strongest": "<1", "kinetic_energy_and_motion": "O 75%"}, {"frequency_cm-1": 775, "symmetry": "A", "area_percent_of_strongest": 1, "kinetic_energy_and_motion": "B 83%; stretches B–O"}, {"frequency_cm-1": 797, "symmetry": "E", "area_percent_of_strongest": 1, "kinetic_energy_and_motion": "O 54%, B 44%"}, {"frequency_cm-1": 838, "symmetry": "E", "area_percent_of_strongest": 10, "kinetic_energy_and_motion": "O 82%; stretches B–O"}, {"frequency_cm-1": 849, "symmetry": "A", "area_percent_of_strongest": 100, "kinetic_energy_and_motion": "O 81%, B 17%"}, {"frequency_cm-1": 869, "symmetry": "A", "area_percent_of_strongest": 1, "kinetic_energy_and_motion": "O 76%"}, {"frequency_cm-1": 884, "symmetry": "A", "area_percent_of_strongest": 5, "kinetic_energy_and_motion": "O 79%, As 20%"}, {"frequency_cm-1": 890, "symmetry": "E", "area_percent_of_strongest": 27, "kinetic_energy_and_motion": "O 74%, As 16%"}, {"frequency_cm-1": 909, "symmetry": "E", "area_percent_of_strongest": 17, "kinetic_energy_and_motion": "O 72%, B 20%"}, {"frequency_cm-1": 965, "symmetry": "A", "area_percent_of_strongest": 16, "kinetic_energy_and_motion": "B 55%, O 44%; stretches B–O"}, {"frequency_cm-1": 973, "symmetry": "E", "area_percent_of_strongest": 6, "kinetic_energy_and_motion": "B 62%, O 36%; stretches B–O"}, {"frequency_cm-1": 988, "symmetry": "A", "area_percent_of_strongest": 3, "kinetic_energy_and_motion": "B 59%, O 41%; stretches B–O"}, {"frequency_cm-1": 1125, "symmetry": "E", "area_percent_of_strongest": 1, "kinetic_energy_and_motion": "B 55%, O 45%; stretches B–O"}], "optical_modes_by_where_symmetry_allows_them": {"Raman and infrared": "23A + 23E"}, "mean_electronic_permittivity": 3.7}, "ground_state": {"method": "r²SCAN", "program": "dft", "energy_above_hull_meV_per_atom": 3, "magnetic_order": "none"}, "notes_on_the_results": {"notes": ["In the vibration at 849 cm⁻¹, with the largest move of an atom taken as 0.1 Å, the first-order changes of length include −0.04 to +0.06 Å for B–O (1.44 to 1.52 Å long, and changing most at 1.44) and −0.11 to −0.04 Å for As–O (1.65 to 1.73 Å long, and changing most at 1.66).", "For the three strongest lines, the sites with at least 15% of the kinetic energy are: O3 (45%) and B (17%) in the A line at 849 cm⁻¹; O3 (46%) and As (16%) in the E line at 890 cm⁻¹; Pb (26%) and O3 (17%) in the E line at 72 cm⁻¹. An element's sites are numbered in the structure's order."]}, "run_times": {"this_property": ["r²SCAN DFPT Γ-point phonons, permittivity and Born charges with their ground state (24 atoms, 4×4×4 k-mesh, further k-points of its own for the field's response): 2.1 min on 16 vCPUs (Intel Xeon).", "r²SCAN DFPT Raman tensors and χ⁽²⁾ with their ground state (24 atoms, 3×3×3 k-mesh, further k-points of its own for the field's response): 2.0 min on 16 vCPUs (Intel Xeon).", "Together these used 67 vCPU-minutes."]}}